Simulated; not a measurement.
{"formula": "KAl(SO4)2", "space_group": "C2/m", "property": "orbital make-up of the electronic states", "method": {"name": "r²SCAN, with Löwdin's projections of the states", "program": "our DFT code", "known_error": "In our tests on 61 crystals, our DFT code and VASP agreed within 0.05 eV on a centre and 1 point on a share nine times in ten, but another choice of orbitals often changes a share by 10 to 60% of itself, and typically moves a centre by 0.1 eV, or by 0.3 for an early metal's d and 0.7 for a metal's p."}, "notes": ["Our DFT code projects the states on free atoms' orbitals, made orthogonal by Löwdin's method, and our own script averages over energy, so counts and shares are approximate.", "A shell's centre is the mean energy of the middle 80% of its filled states, over all its element's atoms, and its marks are the means around their 10% and 90% points. Its count includes its share of the bonds, so a formally empty shell has one too.", "What a shell has below the lowest energy that is counted, as in the 2s bands of N, O and F, is left out, so its count can be short.", "Energies are from the valence-band top, and states are counted down to −12 eV, or −17 for K 3p. A shell may have gaps between its marks, so its centre is a mean and needn't be a level. Weight in a distant band can pull a mark far out, and the centre too.", "The shares of the highest filled and the lowest empty state are means over any states that are degenerate with them. Those within 0.3 eV can differ, since a flatter band nearby can outweigh that state.", "The remaining notes are on the crystal's structure and ground state.", "The gap in r²SCAN is typically 20 to 30% too narrow, by our tests."], "caution": "Some of these results are doubtful; see the notes after them.", "values": {"filled_shells": {"K 3p": {"electrons_per_atom": 6.0, "centre_eV": -10.68, "lower_mark_eV": -10.8, "upper_mark_eV": -10.5}, "Al 3p": {"electrons_per_atom": 0.8, "centre_eV": -7.06, "lower_mark_eV": -9.9, "upper_mark_eV": -3.0}, "S 3p": {"electrons_per_atom": 1.2, "centre_eV": -6.43, "lower_mark_eV": -8.1, "upper_mark_eV": -3.4}, "O 2p": {"electrons_per_atom": 4.9, "centre_eV": -3.07, "lower_mark_eV": -7.7, "upper_mark_eV": -0.6}}, "shares_within_0.3_eV_of_the_valence_band_top_percent": {"O 2p": 99, "the rest": 1}, "shares_within_0.3_eV_of_the_conduction_band_bottom_percent": {"O 2p": 5, "Al 3p": 1, "the rest": 94}, "shares_of_the_highest_filled_state_percent": {"O 2p": 99, "the rest": 1}, "shares_of_the_lowest_empty_state_percent": {"O 2p": 4, "the rest": 96}}, "structure": {"cell": {"a": 7.996, "b": 5.027, "c": 7.814, "beta": 95.15}, "sites": [["K", "2a", 0, 0, 0], ["Al", "2c", 0, 0, 0.5], ["S", "4i", 0.3691, 0, 0.6956], ["O", "4i", 0.2295, 0, 0.5592], ["O", "4i", 0.3163, 0, 0.8678], ["O", "8j", 0.0253, 0.2607, 0.3283]], "relaxed_in": "r²SCAN", "starting_structure": "a calculated one from the Open Quantum Materials Database"}, "ground_state": {"method": "r²SCAN", "program": "our DFT code", "energy_above_hull_meV_per_atom": 0, "magnetic_order": "none"}, "notes_on_the_results": {"notes": ["The highest energy at which K 3p holds most of the states is −10.44 eV, with no empty range between that and the next filled states.", "The rest of the states lies in shells that aren't named, such as most elements' outer s, or in no orbital, as between the atoms. At the conduction-band bottom it is so large that the named shells are a poor description. Most metals' empty p shells aren't projected on, so their neighbours' counts and shares take in part of that weight.", "The remaining notes are on the crystal's structure and ground state.", "Learned potentials relaxed some other structures of this formula and put them higher, and DFT didn't calculate them, so one may still be lower."]}, "run_times": {"this_property": ["Our DFT code, r²SCAN single point with density of states (12 atoms, 144 k-points, 1,183-point k-mesh for the density of states): 15 s on 16 vCPUs (AMD EPYC)."]}}